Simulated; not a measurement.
{"formula": "InGaAs2", "space_group": "I-42d", "property": "self-trapping of a carrier as a small polaron", "of": {"carrier": "hole"}, "method": {"name": "r²SCAN+rVV10 supercell at one k-point, searched from several distortions in PBEsol, with the carrier's self-interaction avoided by taking its energy from an orbital of the distorted, neutral cell and its forces from a run with a twentieth of it", "program": "VASP 6.6.1, with our DFT code for the permittivities", "known_error": "In 34 cases in oxides and halides, of which only three were free holes, it agreed with measurement on whether a carrier traps itself."}, "notes": ["A starting distortion around a single atom was calculated for As and In, and for no other element."], "caution": "The crystal's structure or ground state is in some doubt; see the notes after the results.", "values": {"trapping_energy_eV": 0.0}, "structure": {"cell": {"a": 5.875, "c": 11.654}, "sites": [["In", "4a", 0, 0, 0], ["Ga", "4b", 0, 0, 0.5], ["As", "8d", 0.2757, 0.25, 0.125]], "relaxed_in": "r²SCAN+rVV10", "starting_structure": "a calculated one from the Alexandria database"}, "ground_state": {"method": "r²SCAN+rVV10", "program": "our DFT code", "energy_above_hull_meV_per_atom": 8, "magnetic_order": "none"}, "notes_on_the_results": {"notes": ["The supercell has 48 atoms, and its images lie 11.0 Å apart. In that cell, at one mean-value k-point, away from Γ, VASP relaxed two starting distortions with PBEsol, in which none bound the hole, and then the likeliest of them with r²SCAN+rVV10. In r²SCAN+rVV10, at that k-point, the undistorted cell's highest filled orbital is 73% on As, 13% on In and 13% on Ga, counting only what lies within spheres about the atoms.", "No self-trapped hole was found. From the likeliest starting structure it spread too far to count as localised in both functionals, even when the forces that it exerts on the atoms were artificially increased. So the trapping energy is given as 0. A large polaron, wider than the cell, isn't ruled out.", "The remaining notes are on the crystal's structure and ground state.", "Only estimates put some other structures of this formula higher, so one may still be lower. They rest partly on a stored DFT result in our DFT code's r²SCAN, shifted by a fit to the scale of our DFT code's r²SCAN+rVV10, and partly on a structure that a learned potential relaxed, and DFT didn't.", "At its size, the gap in r²SCAN+rVV10 is typically 20 to 40% too narrow, by our tests, and can be under half the real one."]}, "run_times": {"this_property": ["Our DFT code, r²SCAN single point, 2 runs (8 atoms): 7 s (75 k-points) and 13 s (200 k-points) on 4 vCPUs (AMD EPYC).", "Our DFT code, r²SCAN single point with band energies, 2 runs (8 atoms, 147 k-points): 11 s (bands at 3 k-points) and 21 s (bands at 70 k-points) on 4 vCPUs (AMD EPYC).", "Our DFT code, r²SCAN DFPT permittivity and Born charges with their ground state (8 atoms, 75 k-points): 9.6 min on 4 vCPUs (AMD EPYC).", "Our DFT code, r²SCAN DFPT Γ-point phonons with their ground state (8 atoms, 75 k-points): 8.4 min on 16 vCPUs (AMD EPYC)."]}}